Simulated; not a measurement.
{"title": "A molecule breaks one of its bonds on a bare surface (the etchant: CCl₄; the surface: bare Cu₂O(111))", "sort": "a molecule breaks one of its bonds on a bare surface", "series": [{"series": "A molecule breaks one of its bonds on a bare surface (the surface: bare Cu₂O(111))", "what_changes": "the etchant", "here": "CCl₄"}, {"series": "A molecule breaks one of its bonds on a bare surface (the etchant: CCl₄)", "what_changes": "the surface and its site", "here": "bare Cu₂O(111)"}], "method": "The structures were to be converged with r²SCAN+rVV10 on a slab, in VASP 6.6.1, after any search for them with a learned potential.", "no_result": "The search hadn't ended after 190 DFT calculations. Nor did the potential find a product that holds together.", "run_times": ["search for the step's paths with the learned potential PET-MAD and D3(BJ) (101 atoms): 3,021 s on 16 vCPUs (AMD EPYC).", "starts for a second search with the learned potential PET-MAD and D3(BJ) (101 atoms): 301 s on 8 vCPUs (Intel Xeon).", "searches for saddles and their ends with a learned potential, and not DFT (101 atoms): 85 s on one shared H100.", "single points on a second search's paths with the learned potential PET-MAD and D3(BJ) (101 atoms): 152 s on 4 vCPUs (AMD EPYC).", "r²SCAN+rVV10 relaxation in VASP, with the learned potential PET-MAD choosing the steps, 4 runs (96 to 101 atoms): 1,390 to 2,047 s each on 32 vCPUs (AMD EPYC).", "r²SCAN+rVV10 single point in VASP, after a rough start in RPBE, 4 runs (96 to 101 atoms): 2,342 to 3,714 s each on 32 vCPUs (AMD EPYC, Intel Xeon).", "r²SCAN+rVV10 relaxation of a molecule in VASP, with the learned potential PET-MAD choosing the steps (5 atoms): 135 s on 8 vCPUs (AMD EPYC).", "r²SCAN+rVV10 single point of a molecule in VASP, after a rough start in RPBE (5 atoms): 155 s on 8 vCPUs (AMD EPYC).", "r²SCAN+rVV10 search for saddles and their ends in VASP, with the learned potential PET-MAD choosing the steps (101 atoms): 86,968 s on 32 vCPUs (AMD EPYC).", "search for the lowest product with the learned potential PET-MAD and D3(BJ) (101 atoms): 299 s on 16 vCPUs (AMD EPYC)."]}